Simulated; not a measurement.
{"material": "amorphous Co₅₈Nb₁₈Si₁₇Al₇", "nominal_atomic_percent": {"Al": 7.0, "Co": 58.0, "Nb": 18.0, "Si": 17.0}, "how_its_cells_were_made": "The learned potential PET-OMat-S 1.0 cooled 4 melts of about 100 atoms (starting temperature 2100 K) at 23 to 24 K/ps, with its pressure corrected to DFT's, to 45% of their starting temperature, and then to 300 K in a few ps. VASP, in r²SCAN at one k-point, with collinear spin from a ferromagnetic start, then relaxed each glass's atoms and volume at 0 K. So fast a quench leaves more disorder than a real glass has, and the composition may really crystallise or unmix.", "cell": "Number 2 of 4. One cell's values scatter about the glass's.", "atoms_in_the_cell": {"Al": 7, "Co": 59, "Nb": 18, "Si": 17}, "structure": {"method": "A learned potential's quench, relaxed in r²SCAN by VASP.", "cubic_cell_side_angstrom": 10.755, "positions_angstrom": {"Al": [[0.36, 4.6, 1.77], [9.11, 1.95, 0.18], [1.34, 0.25, 7.22], [4.63, 4.35, 6.7], [5.36, 4.33, 3.54], [5.17, 1.91, 8.7], [5.58, 8.91, 5.05]], "Co": [[10.24, 8.06, 9.39], [5.41, 2.5, 5.16], [7.94, 8.91, 8.94], [0.38, 7.35, 5.17], [9.81, 1.13, 6.72], [1.49, 8.23, 7.39], [10.52, 9.13, 3.46], [2.04, 2.86, 2.02], [3.09, 0.41, 9.0], [7.64, 10.29, 0.39], [9.95, 2.48, 2.4], [1.14, 5.33, 3.96], [9.73, 10.3, 10.17], [5.5, 10.56, 1.72], [7.23, 7.24, 4.29], [3.22, 4.2, 4.78], [1.9, 0.42, 4.9], [8.96, 5.94, 5.36], [3.34, 6.28, 8.53], [1.25, 9.72, 9.39], [6.0, 5.6, 8.05], [3.25, 0.52, 2.41], [6.32, 5.31, 1.24], [1.84, 7.37, 10.03], [3.65, 10.02, 6.68], [4.03, 6.72, 1.12], [6.97, 4.73, 5.59], [10.47, 6.44, 0.35], [5.18, 6.29, 5.3], [0.5, 8.84, 0.75], [9.1, 3.4, 5.96], [3.53, 6.58, 3.78], [0.62, 3.08, 10.63], [7.67, 7.09, 1.65], [6.62, 0.42, 4.27], [10.6, 1.26, 9.01], [9.81, 10.62, 1.79], [5.47, 7.78, 9.27], [5.7, 0.66, 6.72], [8.51, 5.11, 7.7], [7.66, 2.78, 4.0], [7.64, 5.2, 3.28], [0.06, 5.1, 6.25], [4.5, 4.01, 1.04], [9.69, 4.34, 9.9], [10.72, 9.62, 5.83], [9.76, 7.45, 7.17], [2.32, 4.27, 7.47], [4.4, 0.19, 4.48], [1.66, 9.74, 2.56], [6.72, 3.15, 7.37], [4.11, 3.89, 9.11], [4.43, 7.69, 6.95], [7.78, 1.09, 2.24], [5.46, 1.98, 2.65], [4.22, 8.8, 2.78], [0.4, 3.0, 7.57], [8.01, 10.02, 6.38], [8.77, 4.82, 1.18]], "Nb": [[5.37, 10.26, 9.8], [2.42, 6.2, 6.08], [7.83, 6.53, 9.88], [7.53, 9.29, 2.89], [9.74, 6.81, 2.96], [0.34, 5.82, 8.54], [3.21, 9.28, 0.53], [3.34, 1.93, 6.57], [2.38, 4.82, 10.6], [7.0, 3.81, 9.86], [2.52, 8.79, 4.77], [1.71, 7.19, 2.08], [9.4, 0.63, 4.33], [0.92, 2.94, 5.11], [1.17, 0.78, 0.45], [3.85, 1.78, 0.39], [7.7, 0.73, 8.63], [7.23, 7.22, 6.86]], "Si": [[5.88, 8.31, 0.77], [8.97, 8.41, 5.05], [3.38, 2.19, 3.88], [7.19, 3.32, 1.83], [2.97, 4.86, 2.5], [6.47, 1.51, 0.3], [5.61, 6.89, 2.83], [0.9, 1.13, 3.04], [8.96, 2.92, 8.24], [9.07, 8.47, 0.71], [5.08, 5.67, 10.12], [9.86, 9.84, 7.9], [9.66, 4.24, 3.88], [2.18, 2.48, 9.05], [6.09, 9.37, 7.54], [3.33, 8.77, 8.68], [7.62, 1.59, 6.0]]}}, "density": {"method": "The volume that VASP's r²SCAN gave after the learned potential's quench.", "known_error": "Against 31 measured amorphous metals it was 3% high on average, and its root-mean-square error in a change was 9%.", "g_per_cm3": 7.76}}